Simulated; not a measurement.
{"formula": "Ba5Mg2Zn", "space_group": "Pbam", "property": "plasma frequency and Fermi velocity", "method": {"name": "r²SCAN", "program": "The DFT code and BoltzTraP2 26.3.1", "known_error": "In our tests on 28 metals, its plasma frequencies missed the measured ones by 13% in the median and were mostly too high, most of all in the magnets Fe and FeSn, at 1.7 and 2.6 times the measured."}, "notes": ["BoltzTraP2 interpolated the bands from 980 irreducible k-points. The sums over the Fermi surface are at 300 K, without spin–orbit coupling. The plasma frequency is Drude's, unscreened. All electrons are taken to have one mean free path λ, which isn't calculated. Correlations that make electrons heavier are left out.", "These are the figures of the magnetic order that is given, and can change much with that order."], "caution": "The crystal's structure or ground state is in some doubt; see the notes after the results.", "values": {"plasma_frequency_eV": 1.55, "rms_fermi_velocity_1e5_m_per_s": 2.08, "resistivity_times_mean_free_path_1e-16_ohm_m2": 46.0, "lowest_plasma_frequency_eV": 1.29, "highest_plasma_frequency_eV": 1.79, "resistivity_times_mean_free_path_along_best_axis_1e-16_ohm_m2": 35.2, "resistivity_times_mean_free_path_along_worst_axis_1e-16_ohm_m2": 65.1}, "structure": {"cell": {"a": 7.8, "b": 15.116, "c": 6.061}, "sites": [["Ba", "2a", 0, 0, 0], ["Ba", "4g", 0.1199, 0.2864, 0], ["Ba", "4h", 0.1599, 0.5974, 0.5], ["Mg", "4h", 0.1376, 0.8599, 0.5], ["Zn", "2c", 0, 0.5, 0]], "relaxed_in": "r²SCAN", "starting_structure": "a calculated one from the Alexandria database"}, "ground_state": {"method": "r²SCAN", "program": "dft", "energy_above_hull_meV_per_atom": 44, "magnetic_order": "antiferromagnetic"}, "notes_on_the_results": {"notes": ["The plasma frequency is 1.79 eV along c, 1.53 along b and 1.29 along a, with a root mean square of 1.55. On their own k-mesh, these sums have 0.95 states per eV and atom at the Fermi level.", "The resistivity times λ is 35.2 × 10⁻¹⁶ Ω m² along c, 46.5 along b and 65.1 along a, with a harmonic mean of 46.0.", "The remaining notes are on the crystal's structure and ground state.", "Only some starts reach its moments, and DFT often gives such a metal moments that the real one lacks, so this one's may not be real."]}, "run_times": {"this_property": ["r²SCAN single point with band energies, 10 runs (16 atoms, 140 k-points, spin-polarised): from 3.5 min (bands at 30 k-points) to 7.5 min (bands at 320 k-points) on 16 vCPUs (Intel Xeon), summing to 54 min.", "BoltzTraP2, band interpolation and Boltzmann transport, 5 runs (16 atoms): from 3 s (22 bands, 30 irreducible k-points) to 11 s (24 bands, 980 irreducible k-points) on 4 vCPUs, summing to 25 s.", "Together these used 15 vCPU-hours."]}}